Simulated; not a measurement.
{"step": "Si2Cl6* → 2 SiCl3*", "covered_by": "CH3O*, 10 in the cell, or 6.5 a nm²", "face": "TaSi₂(10-12)", "about": "Part of a network of reactions for the thermal atomic layer deposition of TaSi2 on itself. The slab was cut from the crystal at rev-vdW-DF2's lattice (a = 4.800, c = 6.586 Å), and is 7.6 Å thick, with its lowest 52% of atoms held and Si outermost. In rev-vdW-DF2 it had the lowest surface energy of 24 endings of 6 low-index faces that aren't polar, each in its smallest cell, at chemical potentials midway between those of the film's equilibria with its two neighbouring solids. In rev-vdW-DF2's tests of this slab with Cl, CO and an adatom, a finer k-mesh than the energies' moved an energy of adsorption by up to 0.009 eV (0.6%), a wider cell (where the site was the same) by 0.01 eV (0.7%), and more held layers by 0.06 eV (3.8%), where the percentages are of those energies' mean size.", "method": "Plane-wave PAW DFT in our DFT code. rev-vdW-DF2 made the structures and vibrations, from starts that learned potentials proposed, and r²SCAN+rVV10, optB88-vdW and RPBE are single points on those structures. optB88-vdW is close kin to rev-vdW-DF2, so their agreement shows little. RPBE has no dispersion, so it binds large fragments too weakly, to the slab and to each other. A star marks what is adsorbed. Energies are electronic, with no zero-point energy unless they say so. PET-MAD ran with D3 dispersion. The slab is Ta27Si60, with its lowest 45 atoms held, in a cell of 1.53 nm² by 30 Å, with a dipole correction. Its k-mesh is 2×2 shifted for structures and 3×3 shifted for energies, which are extrapolated from a Gaussian smearing of 0.2 eV. Each energy had a search for lower electronic states. rev-vdW-DF2's also tested for a magnet, and the other methods have spin only where it found one. In a bond or a structure the slab's atoms are marked (s) and the layer's (l), and z is from the slab's highest atom under the layer alone. Atoms count as bonded within 1.22 times the sum of their covalent radii plus 0.1 Å, and hollows of different stacking aren't told apart. Wavenumbers are with the slab held still, so by the reduced mass the stretch of a bond to one of its atoms is too low, by up to about half where that atom is much the lighter. The layer is held still too, so the stretch of a heavy atom's bond to one of its light atoms can be several times too low. The layer's copies are spectators, and whatever the equation names is added to them. Every structure has that same count, which stay whole on the slab but are arranged anew, and its energy is taken against the layer alone, as its own search arranged it, which needn't be the lowest way. What is added can squeeze the spectators into the rest of a small cell, which can cost more than on a wide face at this coverage. Only a metal atom that is added, bare or in a complex, may bond to spectators, and not if one of its ligands is their like. Any other bond to one counts as another species, and so as another step. Whether such a layer would form, or last at a process's temperature, isn't tested here. Each reactant and product is at its lowest found, in a cell of its own with the whole layer. But Si2Cl6* was sought by landing the free molecule, so a lower form may lie behind a barrier. A path may pass through such a form, and the values still count from the given one.", "the_layer_alone_in_rev-vdW-DF2": {"copies_by_their_bonds": {"O to 1 Si and 1 Ta": 6, "O to 1 Si": 4}}, "search": "The learned potential PET-MAD began 36 scans and 80 guesses with the bonds half made, tried tops in 80 further arrangements of the spectators, and refined the lowest. DFT tried 3 of its lowest paths, and a lower one may exist. Moves between sites, of the spectators too, are taken to be faster than the step.", "known_errors": ["Against 15 barriers of small molecules on Ru, Rh, Ir and NiAl, derived from measurements (three are those of functionals that match molecular beams, one of them RPBE), the mean absolute error was 0.41 eV (46% of the mean size) in rev-vdW-DF2, 0.50 (55%) in r²SCAN+rVV10, 0.35 (39%) in optB88-vdW and 0.16 (18%) in RPBE. On average rev-vdW-DF2 put the 7 from the gas 0.56 eV (77%) too low, the 5 splittings on the surface 0.29 eV (31%) too low and the 3 recombinations 0.28 eV (22%) too high. In rev-vdW-DF2, 29 differences between them of over 0.2 eV (0.87 on average) were 58% off, and 86% had the right sign. So rev-vdW-DF2 missed our pass mark (0.2 eV and 25%, with differences under 50% off and 85% right in sign). RPBE met it. Trends between faces are barely tested. No measured case had a halogen, a precursor or a large ligand, or was on Mo or a silicide.", "That check is of clean faces. Among spectators only two values were checked, water's binding among O on Ru and CO's barrier to burning among O on Rh (with 0.44 of a layer, against the measured 0.5), and the mean absolute error was 0.18 eV (20% of the mean size) in rev-vdW-DF2, 0.33 (37%) in r²SCAN+rVV10, 0.18 (21%) in optB88-vdW and 0.27 (30%) in RPBE. These are too few for a pass.", "A lower arrangement may exist. A fragment that is no step's reactant has seldom had such a start.", "Of 161 random states and tops on covered faces, a search twice as long from another seed found one lower by over 0.1 eV for 29 (18%), by 1.12 eV at most, and only a higher one for 25. It found one for 1 of the 2 that had none.", "In 14 random cases with no spin in the narrower cells, VASP's r²SCAN+rVV10 gave the saddles' heights over their two ends within 0.008 eV of this program's on average (1.0% of their mean size), and 0.04 eV at worst."], "outcome": "The top is a saddle that was converged on DFT's forces, with a negative curvature along its mode. DFT relaxations from its two sides gave the structures before and after it. Those could stop at 0.05 eV/Å, so either may be a shelf and no true minimum.", "top_above_the_reactants_eV": {"covered": {"r²SCAN+rVV10": 2.5, "optB88-vdW": 1.9, "RPBE": 2.15}, "clean": {"rev-vdW-DF2": 0.61, "r²SCAN+rVV10": 0.92, "optB88-vdW": 0.66, "RPBE": 1.25}}, "top_above_the_free_molecule_eV": {"covered": {"r²SCAN+rVV10": 2.09, "optB88-vdW": 1.32, "RPBE": 2.41, "signs": "agree"}, "clean": {"rev-vdW-DF2": 0.09, "r²SCAN+rVV10": 0.37, "optB88-vdW": -0.01}}, "rates": {"about": "By transition-state theory, at kT/h over the highest in free energy of the top and the two sides, with no tunnelling, diffusion or count of equivalent paths. Where two fragments meet, a constant is per site, and is to be multiplied by both coverages. The adsorbate's atoms vibrate harmonically on a rigid slab, with imaginary modes and those under 50 cm⁻¹ raised to that, which understates the entropy of what is loosely bound. They leave out the layer's own vibrations and the entropy of its arrangements. The products apart have no energy here, so no rise to them is counted.", "°C": [200, 300, 400], "forward": {"rev-vdW-DF2_zero_point_change_to_the_top_eV": -0.09, "rev-vdW-DF2_prefactor_over_the_top_at_300_°C_per_s": "9.5e+13", "log10_rate_constant_per_s": {"rev-vdW-DF2": [-7.1, -3.3, -0.7], "r²SCAN+rVV10": [-11.8, -7.2, -4.0], "optB88-vdW": [-5.4, -1.9, 0.5], "RPBE": [-8.1, -4.2, -1.4], "range": [6.4, 5.3, 4.5], "range_without_RPBE": [6.4, 5.3, 4.5]}}, "from_the_gas": {"about": "Of an ideal gas that is trapped at every collision, and then either leaves or takes this step, on 15 sites a nm². It assumes a free way to where the path begins, which may be a ready hole in the layer, so the real chance may be orders of magnitude lower.", "collisions_per_site_and_s_at_10_Pa": [4900.0, 4500.0, 4100.0], "log10_chance_per_collision_if_the_way_in_is_free": {"rev-vdW-DF2": [-20.6, -17.3, -15.0], "r²SCAN+rVV10": [-25.0, -21.0, -18.1], "optB88-vdW": [-16.8, -14.2, -12.4], "RPBE": [-28.5, -23.9, -20.6], "range": [11.7, 9.7, 8.2], "range_without_RPBE": [8.2, 6.8, 5.7]}}}, "in_rev-vdW-DF2": {"apart": {"Si2Cl6*": "it lies clear of the slab"}, "along_the_path": {"before": {"eV_against_the_top_on_the_structures_mesh": -2.08, "parting_Si2–Si5_Å": 2.35, "bonded": "it lies clear of the slab"}, "top": {"eV_against_the_top_on_the_structures_mesh": 0.0, "parting_Si2–Si5_Å": 4.4, "bonded": "it lies clear of the slab"}, "after": {"eV_against_the_top_on_the_structures_mesh": -0.17, "parting_Si2–Si5_Å": 6.0, "bonded": "it lies clear of the slab"}}, "at_the_top": {"bonds_to_the_slab_Å": "none, and the nearest contact is 4.88 Å", "own_bonds_Å": {"Cl1–Si2": 2.15, "Si2–Cl3": 2.14, "Si2–Cl4": 2.16, "Si5–Cl6": 2.17, "Si5–Cl7": 2.16, "Si5–Cl8": 2.12}, "bader_charge_e": -0.86, "bader_charges_e": {"Cl1": -0.73, "Si2": 1.73, "Cl3": -0.72, "Cl4": -0.72, "Si5": 1.74, "Cl6": -0.72, "Cl7": -0.72, "Cl8": -0.71}, "work_function_eV": {"the_layer_alone": 3.16, "with_it": 5.6}, "moment_of_the_cell_μB": 1.02, "wavenumbers_cm-1": "42i 4i 15 17 25 32 34 41 50 60 61 77 141 148 153 155 195 203 310 361 409 424 430 458", "to_the_nearest_spectators_Å": ["Cl1–H(l) 2.63", "Cl7–H(l) 2.67", "Cl4–H(l) 2.78"], "structure_Å": "Cl1 0.00 0.00 5.03; Si2 0.23 1.82 6.16; Cl3 2.35 2.10 6.03; Cl4 -0.46 3.33 4.79; Si5 -3.95 0.50 5.87; Cl6 -4.18 -1.38 4.80; Cl7 -3.86 1.93 4.25; Cl8 -5.92 0.81 6.60; H(l) -1.03 -0.12 2.61; H(l) -5.37 1.26 2.16; H(l) 0.39 4.21 2.28"}}, "notes": ["The top's structure and vibrations were found without spin. Its single point has spin, which lowers it by 0.06 eV in rev-vdW-DF2.", "The two faces' tops are bound in unlike ways, so their difference includes a change of path.", "In RPBE the reactant lies above the free molecule at this structure, so barriers and rates from that state mean little there."], "doubts": ["Some of these results are doubtful; see the notes after them."], "notes_on_the_results": {"doubts": ["Past the top one product has yet to bond to the surface. DFT didn't follow the rest of the way, so the barrier may be too low."]}, "run_times": ["a search for a fragment's layers with the learned potential PET-MAD (197 atoms): 11,168 s on 16 vCPUs (AMD EPYC).", "anneals by molecular dynamics, and relaxations with a learned potential, and not DFT (137 atoms): 53 s on one shared H100.", "relaxations with a learned potential, and not DFT (137 atoms): 2 s on one shared H100.", "rev-vdW-DF2 relaxation of a slab in our DFT code, 4 runs (137 atoms): 429 to 724 s each on 16 vCPUs (AMD EPYC, Intel Xeon).", "rev-vdW-DF2 single point on a slab in our DFT code, with a search for lower electronic states, 4 runs (137 to 145 atoms): 79 to 2,773 s each on 16 vCPUs (AMD EPYC, Intel Xeon).", "a search for a fragment's poses with the learned potential PET-MAD (95 atoms): 950 s on 16 vCPUs (AMD EPYC).", "a search for a step's saddles with the learned potential PET-MAD, 2 runs (95 to 145 atoms): 3,819 to 9,788 s each on 16 vCPUs (AMD EPYC, Intel Xeon).", "a search for a fragment's poses among spectators with the learned potential PET-MAD (145 atoms): 1,186 s on 16 vCPUs (Intel Xeon).", "rev-vdW-DF2 search for a saddle and its ends in our DFT code, with the learned potential PET-MAD choosing the steps, 3 runs (145 atoms): 5,138 to 23,046 s each on 16 vCPUs (AMD EPYC, Intel Xeon).", "r²SCAN+rVV10 single point on a slab in our DFT code, with a search for lower electronic states (137 atoms): 496 s on 16 vCPUs (Intel Xeon).", "optB88-vdW single point on a slab in our DFT code, with a search for lower electronic states (137 atoms): 200 s on 16 vCPUs (Intel Xeon).", "RPBE single point on a slab in our DFT code, with a search for lower electronic states (137 atoms): 55 s on 16 vCPUs (AMD EPYC).", "rev-vdW-DF2 relaxation of a held top in our DFT code, with the learned potential PET-MAD choosing the steps, 2 runs (145 atoms): 164 to 373 s each on 16 vCPUs (AMD EPYC, Intel Xeon).", "r²SCAN+rVV10 single point on a slab in our DFT code, with a search for lower electronic states (145 atoms): 713 s on 32 vCPUs (Intel Xeon).", "optB88-vdW single point on a slab in our DFT code, with a search for lower electronic states (145 atoms): 1,087 s on 32 vCPUs (Intel Xeon).", "RPBE single point on a slab in our DFT code, with a search for lower electronic states (145 atoms): 381 s on 32 vCPUs (Intel Xeon).", "rev-vdW-DF2 force constants of an adsorbate by finite differences in our DFT code, 2 runs (145 atoms): 891 to 948 s each on 16 vCPUs (Intel Xeon)."]}